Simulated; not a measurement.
{"formula": "LiBePO4", "space_group": "R3", "property": "band gap", "method": {"name": "HSE06, without phonons or spin–orbit coupling, but for the values that name the coupling", "program": "dft"}, "notes": ["HSE06's band edges were sought on its k-mesh, at points where the ground state's bands lie at or near their edges, and where its own levels pointed to a narrower gap. So a place that symmetry doesn't fix is usually taken from those bands, and is only rough.", "Coordinates of k are in the reciprocal axes of the conventional cell."], "structure": {"cell": {"a": 12.862, "c": 8.535}, "sites": [["Li", "9b", 0.0147, 0.207, 0], ["Li", "9b", 0.1421, 0.6856, 0.1576], ["Be", "9b", 0.0048, 0.203, 0.6648], ["Be", "9b", 0.1389, 0.6863, 0.83], ["P", "9b", 0.019, 0.2148, 0.3313], ["P", "9b", 0.1337, 0.67, 0.4961], ["O", "9b", 0.001, 0.3495, 0.9975], ["O", "9b", 0.0075, 0.6554, 0.4978], ["O", "9b", 0.0605, 0.1956, 0.4931], ["O", "9b", 0.0915, 0.2123, 0.8069], ["O", "9b", 0.1027, 0.2184, 0.2], ["O", "9b", 0.1934, 0.1364, 0.987], ["O", "9b", 0.2072, 0.7513, 0.3603], ["O", "9b", 0.218, 0.1085, 0.3012]], "relaxed_in": "r²SCAN", "starting_structure": "a guess, made by putting other elements into another crystal's structure, and relaxing or resizing it with learned potentials"}, "values": {"band_gap_eV": 8.3, "gap_type": "indirect", "valence_top_at": "near k = (0, 0, 0.57)", "conduction_bottom_at": "Γ", "least_direct_gap_eV": 8.4, "least_direct_gap_at": "Γ", "band_gap_with_spin_orbit_eV": 8.3}, "ground_state": {"method": "r²SCAN", "program": "dft", "energy_above_hull_meV_per_atom": 0, "band_gap_eV": 7.07, "magnetic_order": "none"}, "notes_on_the_results": {"notes": ["Spin–orbit coupling doesn't change the gap in r²SCAN on this structure, and so is taken not to change HSE06's."], "on_the_method": {"known_error": "In our tests on 19 crystals other than halides to which it gave over 6 eV, HSE06 missed the measured gap, mostly an edge of absorption, by 0.65 eV on average, and was usually too narrow."}}, "run_times": {"this_property": ["HSE06 single point with band energies (42 atoms, 3×3×3 k-mesh, bands at 4 k-points): 75 s on 16 vCPUs (Intel Xeon).", "r²SCAN+SOC single point with band energies (42 atoms, 3×3×3 k-mesh, with a search for the band edges over many further k-points): 99 s on 16 vCPUs (Intel Xeon).", "Together these used 46 vCPU-minutes.", "Of these, the runs added for a study of the band edges with spin–orbit coupling (methods run: r²SCAN+SOC) used 26 vCPU-minutes.", "A calculation may also rest on runs that weren't added for it."]}}